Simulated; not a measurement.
{"formula": "Li6MoN4", "space_group": "P4_2/nmc", "property": "band gap under pressure", "method": {"name": "r²SCAN, from cells of slightly less and more volume with the shape and atoms relaxed, at 0 K", "program": "dft", "known_error": "In our tests of r²SCAN on nine mostly stiff crystals without moments, the gap's dE/d ln V was on average 1.0 eV from the measured one and its dE/dP 7 meV per GPa, though a soft crystal's error per GPa can be many times that."}, "notes": ["The remaining notes are on the crystal's structure and ground state.", "The gap in r²SCAN is typically 20 to 30% too narrow, by our tests."], "values": {"gap_slope_with_pressure_meV_per_GPa": 25.5, "gap_slope_with_log_volume_eV": -2.26, "least_direct_gap_slope_with_log_volume_eV": -2.21, "hydrostatic_bulk_modulus_GPa": 88.8}, "structure": {"origin_choice": 2, "cell": {"a": 6.632, "c": 4.881}, "sites": [["Li", "4d", 0.25, 0.25, 0.17], ["Li", "8f", 0.5363, 0.4637, 0.25], ["Mo", "2a", 0.75, 0.25, 0.75], ["N", "8g", 0.25, 0.5086, 0.4486]], "relaxed_in": "r²SCAN", "starting_structure": "a calculated one from the Materials Project"}, "ground_state": {"method": "r²SCAN", "program": "dft", "energy_above_hull_meV_per_atom": 0, "band_gap_eV": 3.09, "magnetic_order": "none"}, "notes_on_the_results": {"notes": ["With 2% less and more volume (steps of 0.02 in ln V), and the shape and atoms relaxed, the pressure changes by +1.85 and −1.70 GPa, which is a bulk modulus of 88.8 GPa. Each 1% of volume changes a by 0.30% and c by 0.39%.", "The r²SCAN gap changes by +45 meV when squeezed and by −45 meV when stretched, so dE/d ln V is −2.26 eV and dE/dP is 25.5 meV per GPa.", "The least direct gap changes by +44 meV when squeezed and by −44 meV when stretched, so its dE/d ln V is −2.21 eV and its dE/dP is 24.9 meV per GPa."]}, "run_times": {"this_property": ["r²SCAN relaxation in a fixed cell, 5 runs (22 atoms, 160 k-points): from 5 s (1 step) to 14 s (5 steps) on 16 vCPUs (AMD EPYC), summing to 51 s.", "r²SCAN single point with band energies, 3 runs (22 atoms, 48 k-points): from 9 s (bands at 29 k-points) to 15 s (bands at 33 k-points) on 4 vCPUs (AMD EPYC), summing to 36 s.", "Together these used 16 vCPU-minutes."]}}